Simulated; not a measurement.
{"formula": "BiF3", "space_group": "Cmcm", "property": "spin–orbit splittings at the band edges", "method": {"name": "r²SCAN with spin–orbit coupling", "program": "dft", "known_error": "In our tests on 11 semiconductors with no atom heavier than tellurium, r²SCAN's split-off energies were typically 5% under the measured ones (in Carrier and Wei, arXiv:cond-mat/0403409), while its gaps are usually too narrow, and its spin splittings have had only one test against measurement (Sakano et al., arXiv:1205.3005)."}, "notes": ["The bands, and so the gap, were made self-consistent with spin–orbit coupling, with no atom moved.", "The crystal has an inversion, which with time reversal keeps every level twofold, so no band's spins are split.", "Coordinates of k are in the reciprocal axes of the conventional cell.", "The remaining notes are on the crystal's structure and ground state.", "The crystal's relaxation began in space group Ama2 with 8 atoms in the primitive cell, and ended within 0.03 Å of the higher symmetry of space group Cmcm.", "Without spin–orbit coupling, the gap in r²SCAN of a compound of Pb, Bi or Po can be far wider than the real one, as it is in PbTe and Bi₂Te₃.", "With spin–orbit coupling a gap in r²SCAN is usually too narrow, so it needn't be nearer the real one than the gap without."], "caution": "The crystal's structure or ground state is in some doubt; see the notes after the results.", "structure": {"cell": {"a": 3.818, "b": 7.868, "c": 7.248}, "sites": [["Bi", "4c", 0, 0.2494, 0.25], ["F", "4c", 0, 0.968, 0.25], ["F", "8f", 0, 0.3358, 0.5732]], "relaxed_in": "r²SCAN", "starting_structure": "a guess, made by putting other elements into another crystal's structure, and relaxing or resizing it with learned potentials"}, "values": {"r²SCAN_gap_without_the_coupling_eV": 5.49, "r²SCAN_gap_with_the_coupling_eV": 4.61, "valence_top_at": "near k = (0.51, 0.03, 0.49)", "conduction_bottom_at": "near k = (0, 1, 0.33)", "valence_spin_splitting_meV": 0, "valence_spin_splitting_coefficient_α_eV_Å": 0, "conduction_spin_splitting_meV": 0, "conduction_spin_splitting_coefficient_α_eV_Å": 0}, "ground_state": {"method": "r²SCAN", "program": "dft", "energy_above_hull_meV_per_atom": 10, "magnetic_order": "none"}, "notes_on_the_results": {"notes": ["Without the coupling, neither edge is a threefold level that lies clear of the other bands, so no split-off energy is given.", "The remaining notes are on the crystal's structure and ground state.", "The crystal lies 10 meV per atom above another structure of this formula, in space group Pnma."]}, "run_times": {"this_property": ["r²SCAN+SOC single point with band energies (8 atoms, 108 k-points, with a search for the band edges over many further k-points): 10 s on 16 vCPUs (Intel Xeon)."]}}